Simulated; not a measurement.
{"formula": "Cd2(SO4)(OH)2", "space_group": "C2/c", "property": "point defect", "of": {"defect": "F on O's site", "site": ["O", "8f", 0.1816, 0.1335, 0.7995]}, "method": {"name": "r²SCAN supercell at one k-point, searched from several starting structures in PBEsol, corrected for its size, and set against HSE06's band edges", "program": "VASP 6.6.1, with our DFT code for the band edges and the permittivity, and pydefect 0.10.1 for the correction"}, "notes": ["The remaining notes are on the crystal's structure and ground state.", "The gap in r²SCAN is typically 20 to 30% too narrow, by our tests."], "caution": "Some of these results are doubtful; see the notes after them.", "values": {"host_band_gap_eV": 4.57, "stable_charges": [1, -1], "transition_levels": [{"charges": "+1/-1", "above_valence_band_eV": 3.76, "below_conduction_band_eV": 0.81}], "formation_energy_with_fermi_level_at_valence_band_top_eV": {"+1": -1.88, "-1": 5.63}, "formation_energy_with_fermi_level_in_mid_gap_eV": 0.41, "growth_for_these_energies": {"favours_the_defect": "most", "chemical_potentials_from_elements_at_0_K_eV": {"F": -3.25, "O": -1.87}, "in_equilibrium_with": ["H₂ gas at 1000 K and 1 bar", "solid CdF₂ from the Materials Project", "solid CdSO₄ from the Materials Project"]}}, "structure": {"cell": {"a": 11.602, "b": 7.753, "c": 6.485, "beta": 116.74}, "sites": [["Cd", "8f", 0.2487, 0.0974, 0.1866], ["H", "8f", 0.0904, 0.1398, 0.6931], ["S", "4e", 0, 0.3132, 0.25], ["O", "8f", 0.0417, 0.2056, 0.108], ["O", "8f", 0.1093, 0.4248, 0.4058], ["O", "8f", 0.1816, 0.1335, 0.7995]], "relaxed_in": "r²SCAN", "starting_structure": "a calculated one from the Materials Project"}, "ground_state": {"method": "r²SCAN", "program": "our DFT code", "energy_above_hull_meV_per_atom": 0, "magnetic_order": "none"}, "notes_on_the_results": {"notes": ["Charges from +1 to −1 were calculated, in a supercell of 88 atoms whose images lie 10.1 Å apart. There, at one mean-value k-point, away from Γ, VASP relaxed 13 defect structures with PBEsol, and then, with r²SCAN, the best at each charge that the defect held. A relaxation stops, often at its first step in the second functional, once it is predicted to gain under 4 meV more in the first or 8 meV in the second, and that gain is counted. One that runs out of steps may have up to 50 meV left. The size correction (after Kumagai and Oba) uses a static permittivity of 7.0 to 8.1 by axis. Of three sites it is on the one that is lowest at a charge of +1, by 0.83 and 0.92 eV in PBEsol. Its other charges were started only there, and on another site its levels may differ.", "Aligned by the mean electrostatic potential, HSE06's valence-band top lies 0.79 eV below r²SCAN's, and its conduction-band bottom 0.43 eV above r²SCAN's, whose gap is 3.35 eV with the supercell's settings. Unless it is said below, a deep level stays put while those edges move, so its depth changes by that edge's shift.", "The level (+1/−1) takes more than one electron at once (negative U), and there the charge 0 lies 0.42 eV higher with its electron self-trapped (and its self-interaction taken out).", "At a charge of +1, it has 1 H at 1.32 Å, where O had 1 H at 0.97 Å. At a charge of −1, it has 3 Cd at 2.19 to 2.38 Å and 2 H at 2.39 to 2.49 Å, where O had 1 H at 0.97 Å and 3 Cd at 2.20 to 2.29 Å, and lies 0.7 Å off the site, and one H atom has moved 2.1 Å off its site.", "The following capture's numbers are only for information, and aren't settled, since one of its two states is never stable. At a charge of 0 the defect can capture a hole from the valence-band top, which frees 4.17 eV. The atoms then move, by 6.8 amu^½ Å in mass-weighted distance, and give 1.91 eV to phonons, so the emission peaks at 2.26 eV. Of that relaxation, 0.41 eV is the correction for the cell's size, mostly for the ions' polarisation beyond it. The motion and its forces are only those within the cell. By the forces that set off that motion, the phonons' mean energy is 53 meV, and so the Huang–Rhys factor is 36. That makes the band 0.75 eV wide at half its height in the cold, and 0.85 eV at 300 K. The two states' parabolas cross 0.67 eV up, which is the classical barrier to capture without light. Any error in HSE06's gap passes into these energies. This capture is at the level (+1/0), 4.17 eV above the valence-band top and 0.40 eV below the conduction-band bottom. That isn't among the levels above, since the state at a charge of 0 misses being stable by 0.42 eV where it comes nearest. In that state the electron traps itself. 38% of its orbital is on one Cd, with 13% on another Cd, 7% on one O and 6% on one F nearby. The first Cd's 5 bonds to O, of 2.22 to 2.37 Å, lengthen by between 0.05 and 0.24 Å, and its bond to F, of 2.35 Å, lengthens by 0.59 Å.", "With the Fermi level at the valence-band top, the formation energy is 2.29 eV at a charge of 0. By these runs that charge is never stable.", "F₂, H₂ and O₂ are taken as no richer than at 1000 K and 1 bar, and all else is at 0 K. With the Fermi level less than 1.88 eV above the valence-band top its energy is below zero, so it would form until it had pushed the Fermi level back.", "Only the nearest neighbours are listed, so longer bonds may be left out. HSE06 often makes so wide a gap too narrow, by a few tenths of an eV or, in the widest, by over 2 eV, so levels may lie further from one edge or both than is given, and one just inside the true gap may be missed. The edges' error also passes into the formation energies of charged states, and of those with a shallow or localised carrier."], "on_the_method": {"known_error": "Twenty donors' levels were 0.15 eV from measured ones on average, but the seven deeper than 0.1 eV were 0.4 off and the worst 1.4; formation energies were 0.5 eV off for Schottky and Frenkel pairs, nearly all in halides, and a like calculation of neutral oxygen vacancies was 0.8 eV off."}}, "run_times": {"this_property": ["Our DFT code, r²SCAN single point (22 atoms, 36 k-points): 15 s on 4 vCPUs (Intel Xeon).", "Our DFT code, HSE06 single point with band energies (22 atoms, 3×3×3 k-mesh, bands at 1 k-point): 52 s on 16 vCPUs (AMD EPYC).", "Our DFT code, r²SCAN single point with band energies (22 atoms, 75 k-points, bands at 4 k-points): 21 s on 4 vCPUs (Intel Xeon).", "Our DFT code, r²SCAN DFPT Γ-point phonons, permittivity and Born charges with their ground state (22 atoms, 36 k-points, further k-points of its own for the field's response): 46 s on 16 vCPUs (AMD EPYC).", "pydefect, finite-size charge corrections, 19 runs: 2 to 4 s each on 4 vCPUs, summing to 49 s.", "Its runs, timed or not, include those on the perfect crystal, and any on an element, but not those behind its hull of competing phases."]}}